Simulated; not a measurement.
{"formula": "BaLaNi4Si2", "space_group": "P-6m2", "property": "electric field gradients and quadrupole couplings", "method": {"name": "r²SCAN", "program": "our DFT code", "known_error": "In our tests on 74 crystals, 83 quadrupole couplings of various elements lay typically 10% from the measured ones, and within 25% four times in five, though small ones can be far off."}, "notes": ["The gradients are for atoms at rest. Vzz is the tensor's principal value of largest size. A coupling is the size of eQVzz/h, for the isotope's tabulated quadrupole moment Q (Stone, IAEA, INDC(NDS)-0833, 2021). A site's number counts its element's sites in the structure's order."], "caution": "Some of these results are doubtful; see the notes after them.", "structure": {"cell": {"a": 4.027, "c": 10.591}, "sites": [["Ba", "1a", 0, 0, 0], ["La", "1d", "1/3", "2/3", 0.5], ["Ni", "2g", 0, 0, 0.3011], ["Ni", "2h", "1/3", "2/3", 0.2288], ["Si", "2i", "2/3", "1/3", 0.2643]], "relaxed_in": "r²SCAN", "starting_structure": "a calculated one from the Open Quantum Materials Database"}, "values": {"sites": {"Ba": {"Vzz_1e21_V_per_m2": -24.8, "asymmetry": 0.0, "isotope": "137Ba", "quadrupole_coupling_size_MHz": 142, "highest_NQR_line_MHz": 70.8}, "La": {"Vzz_1e21_V_per_m2": -17.5, "asymmetry": 0.0, "Vzz_axis": "along c (towards a neighbouring Ni)", "isotope": "139La", "quadrupole_coupling_size_MHz": 87.4, "highest_NQR_line_MHz": 18.7}, "Ni1": {"Vzz_1e21_V_per_m2": 4.3, "asymmetry": 0.0, "isotope": "61Ni", "quadrupole_coupling_size_MHz": 16.9, "highest_NQR_line_MHz": 8.43}, "Ni2": {"Vzz_1e21_V_per_m2": 5.38, "asymmetry": 0.0, "isotope": "61Ni", "quadrupole_coupling_size_MHz": 21.1, "highest_NQR_line_MHz": 10.5}, "Si": {"Vzz_1e21_V_per_m2": 4.07, "asymmetry": 0.0}}}, "ground_state": {"method": "r²SCAN", "program": "our DFT code", "energy_above_hull_meV_per_atom": 29, "magnetic_order": "none"}, "notes_on_the_results": {"notes": ["The gradient at Ni1 and Ni2 is less sure than the known error says. In our repeats of gradients over 0.3 × 10²¹ V/m² that passed our other checks, our DFT code's and VASP's sizes differed by over a quarter at 17 of 48 sites of Ni and 12 of 44 of Ir, against 4% of all others.", "At Ba, Ni1, Ni2 and Si, a coarser mesh of k-points may change the gradient by up to a quarter, or by 0.04 × 10²¹ V/m² where it is small."]}, "run_times": {"this_property": ["Our DFT code, r²SCAN single point with electric field gradients (8 atoms, 3,200 k-points): 23 s on 16 vCPUs (AMD EPYC).", "Our DFT code, r²SCAN single point with electric field gradients (8 atoms, 1,536 k-points): 48 s on 4 vCPUs (AMD EPYC).", "Together these used 9.3 vCPU-minutes."]}}